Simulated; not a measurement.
{"material": "amorphous Ti₀.₇Hf₀.₃O₂ on InP", "family": "amorphous insulators on silicon, germanium and other cubic channels", "design": {"channel": "InP", "host": "Ti", "guest": "Hf", "share": 0.3, "nitrogen": 0}, "what": "one cell of amorphous Ti₀.₇Hf₀.₃O₂", "formula": "Hf10Ti24O68", "method": "Quenched from the melt with the learned potential PET-MAD, which also gave the vibrations, and relaxed with its cell in r²SCAN (our DFT code). The gap with vibrations is from one snapshot, so its difference from the gap at rest is noisy. A gap is at Γ. It passes over one filled level for every 20 anions, and up to as many empty ones that are spread over fewer than ten atoms. The number of empty levels that are passed over is 0 in r²SCAN, 0 in HSE06, and in dielectric-dependent PBE0 0 at rest and 2 in the snapshot. So those four gaps may not all end on the same level. With no empty level passed over in each, and the same filled ones, the gaps would be 3.17, 4.34, 4.78 and 4.40 eV. Our DFT code is version 0.2.0, and VASP is version 6.6.1, in our patched build r10. PET-MAD gives forces in two ways, as the gradient of its energy and by a quicker direct prediction, which needn't agree with it. This cell was quenched with the gradient, and the glasses in the method's own check against measurements with the direct forces. The optical permittivity is from r²SCAN in VASP.", "check_against_measurements": {"summary": "This method failed its check, against internal photoemission from one group on 12 channels and photoemission from seven groups on silicon. Between channels, a change in the insulator's conduction edge over the channel's valence edge was 0.68 eV off (root mean square), where 0.5 was allowed and predicting no change gives 0.70. A change of insulator was 0.69 eV off for electrons, against 0.64, and 0.87 for holes, against 0.92. Without silica, both were about twice as far off as predicting no change. Against internal photoemission, the conduction edges of insulators other than silica lay 0.5 eV too low on silicon, on average, and 0.5 eV too high on germanium. Barriers for holes were 0.7 eV too high on average, and Al₂O₃'s and HfO₂'s on silicon 0.9 to 2.3 eV too high. Nine of the alloy channels weren't compared, SiGe among them. The channel's gap, which the barrier for electrons subtracts, is unchecked, as are the density, the permittivity and the bonds.", "properties": {}}, "caveats": ["By our own rule, a cell is partly crystallised if its cations' strongest Bragg peak is over half a perfect crystal's. Glassy ones have 0.15 to 0.4 of it, and some lie between.", "The hybrid's gaps of these glasses can miss those of real films by about 2 eV either way. Silica's is 9.9 eV against a measured 8.9 (Afanas'ev and Stesmans, 2000)."], "quench_ps": 13.8, "partly_crystallised": false, "density_g_cm3": 5.087, "optical_permittivity_zz": 4.631, "gap_ev": {"r2scan": 3.166, "hse06": 4.338, "dielectric_dependent_pbe0": 4.778, "dielectric_dependent_pbe0_with_vibrations": 4.744}, "cations": {"Hf": {"anions_around": 6.3, "median_bond_angstrom": 2.1}, "Ti": {"anions_around": 5.417, "median_bond_angstrom": 1.942}}, "largest_force_left_ev_angstrom": 0.063, "structure_from_learned_potential": {"lattice_angstrom": [[11.024, 0.0, 0.0], [0.0, 11.024, 0.0], [0.0, 0.0, 11.024]], "sites_fractional": [["O", 0.6576, 0.1917, 0.9713], ["O", 0.0509, 0.8769, 0.6737], ["O", 0.6735, 0.7618, 0.0157], ["O", 0.9084, 0.6186, 0.054], ["Ti", 0.7153, 0.0202, 0.5633], ["Ti", 0.0316, 0.0517, 0.6418], ["O", 0.9605, 0.6922, 0.5014], ["Ti", 0.0018, 0.7071, 0.9528], ["O", 0.1831, 0.8647, 0.4597], ["O", 0.2753, 0.2631, 0.2275], ["Hf", 0.3655, 0.3602, 0.7174], ["O", 0.1942, 0.2608, 0.0266], ["Ti", 0.3202, 0.0768, 0.8187], ["O", 0.7231, 0.7902, 0.7496], ["O", 0.6569, 0.9836, 0.3932], ["Hf", 0.6176, 0.1488, 0.3255], ["Ti", 0.3011, 0.693, 0.1369], ["Ti", 0.2137, 0.8673, 0.6417], ["O", 0.9342, 0.3492, 0.5761], ["Ti", 0.644, 0.4487, 0.2526], ["O", 0.4099, 0.6332, 0.0037], ["Ti", 0.9202, 0.3562, 0.7379], ["O", 0.8058, 0.3968, 0.1012], ["Hf", 0.8883, 0.7757, 0.6483], ["O", 0.7394, 0.7367, 0.5274], ["O", 0.0102, 0.1138, 0.4943], ["O", 0.4823, 0.21, 0.426], ["O", 0.3983, 0.1138, 0.986], ["O", 0.4539, 0.1373, 0.7537], ["O", 0.9884, 0.1657, 0.7571], ["O", 0.7181, 0.2939, 0.2815], ["O", 0.498, 0.7354, 0.7895], ["O", 0.3803, 0.3802, 0.9814], ["Hf", 0.1986, 0.4461, 0.9666], ["O", 0.5479, 0.341, 0.7495], ["O", 0.6977, 0.0756, 0.1626], ["O", 0.2902, 0.504, 0.8162], ["O", 0.4864, 0.7175, 0.5038], ["O", 0.5209, 0.3697, 0.1485], ["O", 0.2388, 0.101, 0.4002], ["Ti", 0.0896, 0.1988, 0.8955], ["Ti", 0.1689, 0.4636, 0.2882], ["Hf", 0.0831, 0.7285, 0.3663], ["Hf", 0.3998, 0.561, 0.4437], ["O", 0.8474, 0.502, 0.7505], ["O", 0.1649, 0.0369, 0.1845], ["O", 0.1523, 0.6336, 0.9472], ["Ti", 0.5451, 0.8613, 0.4216], ["O", 0.7534, 0.1649, 0.4762], ["Ti", 0.3247, 0.2476, 0.4223], ["Ti", 0.3809, 0.2488, 0.0992], ["O", 0.3102, 0.4143, 0.3767], ["O", 0.2494, 0.5296, 0.1445], ["O", 0.1643, 0.0413, 0.9254], ["O", 0.3934, 0.4951, 0.6017], ["O", 0.1884, 0.8074, 0.2186], ["O", 0.0783, 0.3251, 0.3453], ["O", 0.4104, 0.9296, 0.3608], ["Ti", 0.6207, 0.8219, 0.8763], ["Hf", 0.0937, 0.2177, 0.1824], ["O", 0.2433, 0.2311, 0.8081], ["O", 0.624, 0.5026, 0.9142], ["O", 0.2281, 0.6154, 0.3817], ["Hf", 0.8034, 0.2159, 0.102], ["O", 0.5564, 0.4912, 0.3765], ["O", 0.054, 0.3728, 0.8609], ["O", 0.0581, 0.4084, 0.1301], ["O", 0.8618, 0.9541, 0.599], ["Hf", 0.3176, 0.7069, 0.8438], ["Ti", 0.1625, 0.9286, 0.0517], ["O", 0.9708, 0.1835, 0.0234], ["O", 0.6571, 0.7656, 0.3059], ["O", 0.9165, 0.7822, 0.2942], ["O", 0.9218, 0.1836, 0.2477], ["O", 0.1966, 0.0463, 0.6607], ["O", 0.2831, 0.8185, 0.0055], ["Ti", 0.2503, 0.9603, 0.3328], ["O", 0.6939, 0.0903, 0.7075], ["O", 0.2359, 0.7113, 0.6808], ["Ti", 0.5983, 0.7184, 0.6368], ["O", 0.7658, 0.2991, 0.7821], ["Ti", 0.8106, 0.6959, 0.3749], ["O", 0.0214, 0.8582, 0.0187], ["O", 0.0319, 0.5671, 0.2885], ["O", 0.6275, 0.562, 0.6547], ["O", 0.5166, 0.9007, 0.1247], ["O", 0.6051, 0.5765, 0.1432], ["Ti", 0.5822, 0.7494, 0.1588], ["Ti", 0.6849, 0.456, 0.7708], ["Ti", 0.6156, 0.1879, 0.8075], ["Ti", 0.556, 0.0472, 0.0604], ["O", 0.9459, 0.7132, 0.8061], ["Hf", 0.9159, 0.2446, 0.4284], ["O", 0.2916, 0.2777, 0.5758], ["O", 0.797, 0.5439, 0.2975], ["O", 0.3145, 0.898, 0.7816], ["O", 0.5779, 0.9068, 0.5826], ["O", 0.4833, 0.1432, 0.1898], ["Ti", 0.5082, 0.4936, 0.0264], ["O", 0.4254, 0.7019, 0.2373], ["Ti", 0.9167, 0.5035, 0.1634], ["O", 0.5882, 0.9782, 0.9016]]}, "structure_after_r2scan": {"lattice_angstrom": [[10.686, -0.015, -0.486], [-0.015, 11.288, -0.129], [-0.486, -0.129, 10.906]], "sites_fractional": [["O", 0.659, 0.1936, 0.9558], ["O", 0.0615, 0.8813, 0.6878], ["O", 0.6812, 0.7571, 0.02], ["O", 0.8798, 0.6004, 0.0436], ["Ti", 0.717, 0.014, 0.5593], ["Ti", 0.0243, 0.0519, 0.637], ["O", 0.9769, 0.6924, 0.5043], ["Ti", 0.9846, 0.6957, 0.9643], ["O", 0.1752, 0.8772, 0.4577], ["O", 0.2899, 0.2809, 0.232], ["Hf", 0.3413, 0.3709, 0.7401], ["O", 0.1984, 0.2576, 0.0301], ["Ti", 0.3194, 0.0775, 0.8089], ["O", 0.7458, 0.7898, 0.7549], ["O", 0.6341, 0.9863, 0.3863], ["Hf", 0.6188, 0.1553, 0.3317], ["Ti", 0.2893, 0.6937, 0.1384], ["Ti", 0.2198, 0.8756, 0.6408], ["O", 0.935, 0.3618, 0.571], ["Ti", 0.6512, 0.4472, 0.2694], ["O", 0.4293, 0.6511, 0.0156], ["Ti", 0.9082, 0.3671, 0.7294], ["O", 0.8024, 0.3833, 0.1164], ["Hf", 0.9092, 0.7678, 0.6554], ["O", 0.7515, 0.7126, 0.5353], ["O", 0.0078, 0.1171, 0.4932], ["O", 0.4816, 0.2048, 0.4331], ["O", 0.3983, 0.1158, 0.9775], ["O", 0.4549, 0.1258, 0.7451], ["O", 0.9773, 0.169, 0.7445], ["O", 0.7312, 0.3038, 0.3226], ["O", 0.51, 0.7396, 0.7857], ["O", 0.3766, 0.3812, 0.9659], ["Hf", 0.1874, 0.4501, 0.9843], ["O", 0.5264, 0.3415, 0.7454], ["O", 0.6986, 0.0909, 0.1657], ["O", 0.2629, 0.5359, 0.8444], ["O", 0.4808, 0.7221, 0.4936], ["O", 0.5286, 0.3672, 0.1476], ["O", 0.2104, 0.1179, 0.365], ["Ti", 0.0851, 0.1992, 0.8893], ["Ti", 0.1886, 0.46, 0.2932], ["Hf", 0.0993, 0.7202, 0.374], ["Hf", 0.4179, 0.5503, 0.4854], ["O", 0.8277, 0.5074, 0.7466], ["O", 0.1622, 0.0284, 0.1597], ["O", 0.1268, 0.6222, 0.0195], ["Ti", 0.5315, 0.8518, 0.3939], ["O", 0.7651, 0.1509, 0.4788], ["Ti", 0.3196, 0.2469, 0.4306], ["Ti", 0.3839, 0.2534, 0.0967], ["O", 0.3269, 0.4115, 0.4018], ["O", 0.2831, 0.5227, 0.157], ["O", 0.1499, 0.0384, 0.9042], ["O", 0.3574, 0.5069, 0.6379], ["O", 0.1847, 0.8008, 0.2238], ["O", 0.0917, 0.3303, 0.3517], ["O", 0.3911, 0.9405, 0.3553], ["Ti", 0.6396, 0.8237, 0.8768], ["Hf", 0.1079, 0.2115, 0.1912], ["O", 0.2334, 0.2299, 0.8077], ["O", 0.6123, 0.505, 0.9081], ["O", 0.2516, 0.6118, 0.3916], ["Hf", 0.8093, 0.2107, 0.0904], ["O", 0.5664, 0.4914, 0.3892], ["O", 0.0435, 0.3728, 0.8617], ["O", 0.0649, 0.4032, 0.1314], ["O", 0.8673, 0.9427, 0.5915], ["Hf", 0.3316, 0.7116, 0.8373], ["Ti", 0.1477, 0.9277, 0.0224], ["O", 0.9719, 0.18, 0.0168], ["O", 0.6605, 0.7648, 0.3043], ["O", 0.9243, 0.7705, 0.2921], ["O", 0.9316, 0.1832, 0.2456], ["O", 0.2011, 0.0493, 0.6547], ["O", 0.2626, 0.8064, 0.9935], ["Ti", 0.2292, 0.9634, 0.3229], ["O", 0.6954, 0.0828, 0.7046], ["O", 0.2465, 0.7208, 0.6681], ["Ti", 0.612, 0.7266, 0.6267], ["O", 0.7501, 0.3068, 0.7562], ["Ti", 0.8181, 0.6933, 0.3738], ["O", 0.9982, 0.8552, 0.0035], ["O", 0.0481, 0.5645, 0.2824], ["O", 0.5926, 0.5615, 0.6364], ["O", 0.5224, 0.9025, 0.1196], ["O", 0.6104, 0.573, 0.154], ["Ti", 0.5741, 0.7426, 0.1443], ["Ti", 0.6622, 0.4607, 0.7582], ["Ti", 0.6149, 0.1919, 0.7906], ["Ti", 0.5535, 0.0442, 0.0579], ["O", 0.9851, 0.6865, 0.8027], ["Hf", 0.9142, 0.2526, 0.422], ["O", 0.2924, 0.2776, 0.5857], ["O", 0.8111, 0.5421, 0.3019], ["O", 0.3255, 0.9035, 0.7884], ["O", 0.5898, 0.8909, 0.5679], ["O", 0.478, 0.1429, 0.188], ["Ti", 0.5091, 0.496, 0.0282], ["O", 0.4267, 0.7338, 0.2393], ["Ti", 0.9191, 0.4995, 0.162], ["O", 0.6019, 0.9724, 0.909]]}, "run_times": ["r²SCAN and HSE06 on the channel's crystal in our DFT code (8 atoms): 28 s on 16 vCPUs (AMD EPYC).", "melt and quench of the insulator on the channel with PET-MAD, 10 runs (241 atoms): 702 to 1,224 s each on 16 vCPUs (AMD EPYC, Intel Xeon).", "r²SCAN relaxation of the stack in our DFT code, 10 runs (241 atoms): 287 to 960 s each on 16 vCPUs (AMD EPYC, Intel Xeon).", "melt, quench and vibrations of the glass with PET-MAD, on its energy's gradient, 6 runs (102 atoms): 4,078 to 4,319 s each on 4 vCPUs (AMD EPYC).", "r²SCAN relaxation of the glass in our DFT code, 6 runs (102 atoms): 180 to 432 s each on 16 vCPUs (AMD EPYC).", "levels of the glass in our DFT code, once with HSE06 and twice with dielectric-dependent PBE0, 6 runs (102 atoms): 377 to 1,117 s each on 16 vCPUs (AMD EPYC, Intel Xeon)."]}